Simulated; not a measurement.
{"formula": "K3ZnH5", "space_group": "I4/mcm", "property": "surface energy and band edges", "of": {"face": "(1 1 0)", "terminations": ["half a plane of K, with K2H2 at 0.75 Å beneath it as cut", "half a plane of K, with 2 H at 0.57 Å beneath it as cut"]}, "method": {"name": "r²SCAN on a slab", "program": "dft"}, "notes": ["The cut leaves half of one plane on each side, and a face that ends in a whole plane can have very different values.", "The cut breaks 27.3 K–H (2.74 to 3.11 Å) bonds per nm², for the two new faces together.", "The slab's two sides differ, so its energy and stress are their means, and any pair of numbers is in the order of the terminations.", "The slab is bare and stoichiometric. A learned potential (PET-OMat) chose its cut.", "The remaining notes are on the crystal's structure and ground state.", "The gap in r²SCAN is typically 20 to 30% too narrow, by our tests."], "caution": "Some of these results are doubtful; see the notes after them.", "structure": {"cell": {"a": 7.462, "c": 11.124}, "sites": [["K", "4a", 0, 0, 0.25], ["K", "8h", 0.179, 0.679, 0], ["Zn", "4b", 0, 0.5, 0.25], ["H", "4c", 0, 0, 0], ["H", "16l", 0.125, 0.625, 0.3379]], "relaxed_in": "r²SCAN", "starting_structure": "a measured one, of the deuterated compound, from the Crystallography Open Database", "slab": {"atoms": 108, "thickness_A": 15.8, "surface_cell": {"a": 7.67, "b": 15.33, "gamma": 87.0}}}, "values": {"mean_surface_energy_J_per_m2": null, "ionisation_energy_eV": null, "electron_affinity_eV": null}, "ground_state": {"method": "r²SCAN", "program": "dft", "energy_above_hull_meV_per_atom": 0, "magnetic_order": "none"}, "notes_on_the_results": {"notes": ["As cut, the slab has an electric field inside, from a polar cut or from charge that passes between its sides, and it wasn't relaxed. Another termination of this face needn't have one. Such a field tilts a slab's levels, and makes its energy depend on its thickness. So its figures are unreliable, and none is given as a value."], "on_the_method": {"known_error": "None applies, since it gives no value."}}, "run_times": {"this_property": ["The learned potential PET-OMat, first guess at the structure, which DFT may not use (18 atoms): 10 s on 4 vCPUs (AMD EPYC).", "The learned potential PET-OMat, screening and relaxations of candidate slabs, 3 runs (at most 128 atoms): from 2.1 min (1 face) to 7.9 min (12 faces) on 16 vCPUs (AMD EPYC), summing to 14 min.", "r²SCAN relaxation in a fixed cell, 8 runs (cell with vacuum): from 13 s (36 atoms, 9 k-points, 4 steps) to 50 s (108 atoms, 6 k-points, 4 steps) on 16 vCPUs (AMD EPYC), summing to 3.6 min.", "r²SCAN single point, 14 runs: from 8 s (36 atoms, 24 k-points) to 4.2 min (108 atoms, 32 k-points, cell with vacuum) on 16 vCPUs, summing to 9.4 min.", "r²SCAN single point, 6 runs: from 11 s (18 atoms, 45 k-points) to 39 s (54 atoms, 4 k-points, cell with vacuum) on 4 vCPUs (AMD EPYC), summing to 2.4 min.", "r²SCAN single point with band energies, 4 runs (cell with vacuum): from 31 s (54 atoms, 9 k-points, bands at 13 k-points) to 93 s (108 atoms, 6 k-points, bands at 17 k-points) on 16 vCPUs, summing to 3.5 min.", "r²SCAN single point with band energies, 2 runs (18 atoms, bands at 1 k-point): 6 s (16 k-points) and 6 s (3×3×3 k-mesh) on 4 vCPUs (AMD EPYC).", "HSE06 single point with band energies (18 atoms, 16 k-points, bands at 2 k-points): 11 s on 16 vCPUs (AMD EPYC).", "HSE06 single point, 4 runs (cell with vacuum): from 26 s (36 atoms, 4 k-points) to 60 s (54 atoms, 4 k-points) on 16 vCPUs (AMD EPYC), summing to 2.7 min.", "Together these used 9.1 vCPU-hours.", "These runs were for 5 cuts of its faces together."]}}